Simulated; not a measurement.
{"formula": "HfTi3Si4", "space_group": "Pm", "property": "band gap", "method": {"name": "HSE06, without phonons or spin–orbit coupling, but for the values that name the coupling", "program": "dft", "known_error": "In our tests HSE06 closed several narrow gaps, of up to 0.3 eV, and an optical one of 0.75 eV. A zero can also be false where the real crystal has a lower symmetry."}, "structure": {"cell": {"a": 5.059, "b": 3.666, "c": 6.613, "beta": 90.5}, "sites": [["Hf", "1a", 0, 0, 0], ["Ti", "1a", 0.2435, 0, 0.4992], ["Ti", "1b", 0.4972, 0.5, 0.1481], ["Ti", "1b", 0.7435, 0.5, 0.6475], ["Si", "1a", 0.5132, 0, 0.8633], ["Si", "1a", 0.7225, 0, 0.3716], ["Si", "1b", 0.0143, 0.5, 0.2912], ["Si", "1b", 0.2326, 0.5, 0.7697]], "relaxed_in": "r²SCAN", "starting_structure": "a calculated one from the Open Quantum Materials Database"}, "values": {"band_gap_eV": 0.0, "band_gap_with_spin_orbit_eV": 0.0}, "ground_state": {"method": "r²SCAN", "program": "dft", "energy_above_hull_meV_per_atom": 17, "band_gap_eV": 0.0, "band_gap_with_spin_orbit_eV": 0.0, "magnetic_order": "none"}, "notes_on_the_results": {"notes": ["The valence and conduction bands overlap, by at least 0.47 eV.", "When HSE06 is made self-consistent with spin–orbit coupling, any gap is still under 0.05 eV."]}, "run_times": {"this_property": ["HSE06 single point with band energies (8 atoms, 128 k-points, bands at 10 k-points): 24 s on 16 vCPUs (AMD EPYC).", "HSE06+SOC single point with band energies (8 atoms, 128 k-points, bands at 4 k-points): 3.8 min on 16 vCPUs (AMD EPYC).", "Together these used 67 vCPU-minutes."]}}